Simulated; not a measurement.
{"formula": "Mg2TaN3", "space_group": "C2/m", "property": "point defect", "of": {"defect": "interstitial Ta"}, "method": {"name": "DD-RSH-CAM supercell at one k-point, with the atoms held where r²SCAN left them after a search in PBEsol, and corrected for its size", "program": "VASP 6.6.1, with our DFT code for the band gap and the permittivities, and pydefect 0.10.1 for the correction", "known_error": "This sort of defect wasn't checked systematically, but donors' levels deeper than 0.1 eV were 0.4 eV from measured ones on average, and anion vacancies' 0.2 eV."}, "notes": ["Charges from +5 to +1 were calculated, in a supercell of 96 atoms whose images lie 10.7 Å apart. There, at one mean-value k-point, away from Γ, VASP relaxed ten defect structures with PBEsol, and then, with r²SCAN, the best at each charge that the defect held. A relaxation stops, often at its first step in the second functional, once it is predicted to gain under 4 meV more in the first or 8 meV in the second, and that gain is counted. One that runs out of steps may have up to 50 meV left. The size correction (after Kumagai and Oba) uses a static permittivity of 22 to 81 by axis.", "Only its likeliest places were calculated, so a lower one may have been missed. Only the nearest neighbours are listed, so longer bonds may be left out.", "A shallow level's depth isn't the hybrid's own, since the model takes its mass and permittivity from the study in r²SCAN.", "The remaining notes are on the crystal's structure and ground state.", "The gap in r²SCAN is typically 20 to 30% too narrow, by our tests."], "caution": "Some of these results are doubtful; see the notes after them.", "values": {"host_band_gap_eV": 2.39, "stable_charges": [5, 4, 3, 2, 1, 0], "further_charges_may_be_stable": true, "transition_levels": [{"charges": "+5/+4", "above_valence_band_eV": 2.34, "below_conduction_band_eV": 0.06, "kind": "shallow donor"}, {"charges": "+4/+3", "above_valence_band_eV": 2.36, "below_conduction_band_eV": 0.04, "kind": "shallow donor"}, {"charges": "+3/+2", "above_valence_band_eV": 2.37, "below_conduction_band_eV": 0.02, "kind": "shallow donor"}, {"charges": "+2/+1", "above_valence_band_eV": 2.39, "below_conduction_band_eV": 0.0, "kind": "shallow donor"}, {"charges": "+1/0", "above_valence_band_eV": 2.39, "below_conduction_band_eV": 0.0, "kind": "shallow donor"}]}, "structure": {"cell": {"a": 5.35, "b": 9.251, "c": 5.351, "beta": 109.64}, "sites": [["Mg", "2a", 0, 0, 0], ["Mg", "2d", 0, 0.5, 0.5], ["Mg", "4g", 0, 0.3372, 0], ["Ta", "4h", 0, 0.168, 0.5], ["N", "4i", 0.2308, 0, 0.7377], ["N", "8j", 0.2479, 0.1743, 0.2672]], "relaxed_in": "r²SCAN", "starting_structure": "a guess, made by putting other elements into another crystal's structure, and relaxing or resizing it with learned potentials"}, "ground_state": {"method": "r²SCAN", "program": "our DFT code", "energy_above_hull_meV_per_atom": 0, "magnetic_order": "none"}, "notes_on_the_results": {"notes": ["VASP then ran DD-RSH-CAM on two of the defect's structures and on the perfect cell, with the atoms held. Those are the states that were stable in r²SCAN or might become so, with any other spin that lay lowest in PBEsol but that neither of the two could hold, and the hybrid hasn't tested any other charge. The valence-band top is the perfect cell's highest level, moved by r²SCAN's step from its k-point to the true top, and the gap of 2.4 eV is DD-RSH-CAM's by our DFT code. These values leave out spin–orbit coupling, which narrows the ground state's gap by 0.03 eV. DD-RSH-CAM's share of exact exchange falls from 100% at short range to 14% at long range, which is the inverse of the crystal's electronic permittivity, and is half way between at 0.3 Å. Where a band edge is made of d levels whose shell isn't full, DD-RSH-CAM's gap can be far too wide: by 1 to 3 eV in the monoxides from MnO to NiO (Liu et al., 2020, J. Phys.: Condens. Matter 32, 015502). In our tests it is 0.7 eV too wide in TiO₂, whose shell is empty, and in LiCoO₂, whose cobalt has no moment, it is 6.5 eV where HSE06 gives 4.2.", "As the Fermi level rises through the gap, the defect's charge goes from +5 to +4, then +3, then +2, then +1, then 0. (+5/+4) is shallow: no deeper state of its electron was found, and a hydrogen-like model with a calculated band mass of 0.42 free-electron masses binds it by roughly 0.056 eV. (+4/+3) is shallow: no deeper state of its electron was found, and a hydrogen-like model with a calculated band mass of 0.42 free-electron masses binds it by roughly 0.036 eV. (+3/+2) is shallow: no deeper state of its electron was found, and a hydrogen-like model with a calculated band mass of 0.42 free-electron masses binds it by roughly 0.02 eV. (+2/+1) is shallow: no deeper state of its electron was found, and a hydrogen-like model with a calculated band mass of 0.42 free-electron masses binds it by under 0.01 eV. (+1/0) is shallow: no supercell had that charge, and a hydrogen-like model with a calculated band mass of 0.42 free-electron masses binds it by under 0.01 eV. No negative state was found to be stable in the gap.", "Counting from the valence-band top, the study from r²SCAN's energies, in HSE06's gap of 2.1 eV, has (+5/+4) shallow, about 0.056 eV from the conduction-band bottom by a hydrogen-like model; (+4/+3) shallow, about 0.036 eV from the conduction-band bottom by a hydrogen-like model; (+3/+2) shallow, about 0.02 eV from the conduction-band bottom by a hydrogen-like model; (+2/+1) shallow, under 0.01 eV from the conduction-band bottom by a hydrogen-like model; (+1/0) shallow, under 0.01 eV from the conduction-band bottom by a hydrogen-like model.", "At a charge of +5, it has 4 N at 1.91 Å.", "In DD-RSH-CAM some of the charge is in a band at a charge of +4, so that state is left out.", "Where Ta has a partly filled d or f shell, its levels are less sure, since its structures and spins come from semilocal functionals, and a hybrid too can misplace such a shell. No run was made at a charge of 0, so a deeper state there isn't ruled out. No run was made at a negative charge, since the search stops where PBEsol shows no level of the defect's own for more electrons, so such a state isn't ruled out. At a charge of +5 the correction for the cell's size is 1.6 eV. It takes the charge as a point, and hasn't been tested here at so high a charge, so what rests on that state is less sure than usual.", "These further numbers aren't settled. A state at a charge of +4 isn't counted, since some of the charge is in a band. If it is counted, then by DD-RSH-CAM's own states, at +5 and +4, (+5/+4) lies 0.04 eV below the conduction-band bottom. The energy of so spread an electron depends on the cell. At its one k-point, the perfect crystal's lowest empty level lies 0.35 eV above the conduction-band bottom, and the electron gains up to 0.25 eV by exchange with itself."]}, "run_times": {"this_property": ["Our DFT code, r²SCAN DFPT permittivity and Born charges with their ground state (12 atoms, 5×5×5 k-mesh, further k-points of its own for the field's response): 19 s on 16 vCPUs (AMD EPYC).", "Our DFT code, RPA@r²SCAN dielectric matrix at one q-point with its ground state (12 atoms, 5 k-points, 1,119 empty bands, 150 eV screening cutoff): 12 s on 16 vCPUs (AMD EPYC).", "Our DFT code, DD-RSH-CAM single point (12 atoms, 84 k-points): 44 s on 16 vCPUs (AMD EPYC).", "Our DFT code, DD-RSH-CAM's screened stand-in single point with band energies (12 atoms, 84 k-points, bands at 2 k-points): 35 s on 16 vCPUs (AMD EPYC).", "Our DFT code, r²SCAN single point (12 atoms, 84 k-points): 6 s on 4 vCPUs (AMD EPYC).", "Our DFT code, HSE06 single point with band energies (12 atoms, 84 k-points, bands at 2 k-points): 51 s on 16 vCPUs (AMD EPYC).", "Our DFT code, r²SCAN single point with band energies (12 atoms, 180 k-points, bands at 4 k-points): 6 s on 4 vCPUs (AMD EPYC).", "Our DFT code, r²SCAN DFPT Γ-point phonons, permittivity and Born charges with their ground state (12 atoms, 5×5×5 k-mesh, further k-points of its own for the field's response): 26 s on 16 vCPUs (AMD EPYC).", "pydefect, finite-size charge corrections, 14 runs: 2 to 4 s each on 4 vCPUs (AMD EPYC), summing to 43 s.", "Its runs, timed or not, include those on the perfect crystal, and the semilocal search for the defect's structures."]}}